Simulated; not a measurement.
{"formula": "Mn3As", "space_group": "Cmcm", "property": "magnetic ground state among collinear orders", "method": {"name": "r²SCAN", "program": "dft", "known_error": "On metals of V to Ni other than oxides and halides in our tests, it told rightly whether a magnet has a net moment or is an antiferromagnet in 82 of 96, made strong magnets' net moments 14% too large on average, and gave moments to 13 of 22 that have no magnetic order."}, "notes": ["The moments are spins alone, and a site's is that within a sphere whose radius is about 0.4 of its atom's shortest bond.", "A label such as Mn1 counts that element's sites, in the structure's order.", "r²SCAN can give a metal moments that are too large, or that the real one lacks, and can choose the wrong order.", "r²SCAN's large moments on Mn made several metals' volumes over 5% too large in our tests."], "caution": "Some of these results are doubtful; see the notes after them.", "values": {"magnetic_order": "antiferromagnetic", "kind_of_order_is_decided_in_this_method": true, "net_moment_μB_per_formula_unit": 0.0, "site_moments_μB": {"Mn1": [3.44, -3.44], "Mn2": [3.45, -3.45], "Mn3": [4.0, -4.0], "As": [0.04, -0.04]}, "list_of_orders": [{"order": "the ground state's order (spins opposed in none of the bridged Mn1–Mn2 pairs at 2.71 Å, all of the Mn1–Mn1 pairs at 2.72 Å and all of the Mn3–Mn3 pairs at 3.43 Å)", "energy_meV_per_magnetic_atom": -29}, {"order": "spins opposed in half of the bridged Mn1–Mn2 pairs at 2.71 Å, none of the Mn1–Mn1 pairs at 2.72 Å and all of the Mn3–Mn3 pairs at 3.43 Å", "energy_meV_per_magnetic_atom": -24}, {"order": "spins opposed in none of the bridged Mn1–Mn2 pairs at 2.71 Å, all of the Mn1–Mn1 pairs at 2.72 Å and none of the Mn3–Mn3 pairs at 3.43 Å", "energy_meV_per_magnetic_atom": -4.7}, {"order": "spins opposed in all of the bridged Mn1–Mn2 pairs at 2.71 Å, none of the Mn1–Mn1 pairs at 2.72 Å and all of the Mn3–Mn3 pairs at 3.43 Å", "energy_meV_per_magnetic_atom": -2.6}, {"order": "spins opposed in all of the bridged Mn1–Mn2 pairs at 2.71 Å, none of the Mn1–Mn1 pairs at 2.72 Å and none of the Mn3–Mn3 pairs at 3.43 Å", "energy_meV_per_magnetic_atom": 0}]}, "structure": {"cell": {"a": 3.846, "b": 16.518, "c": 3.851}, "sites": [["Mn", "4c", 0, 0.0562, 0.25], ["Mn", "4c", 0, 0.4448, 0.25], ["Mn", "4c", 0, 0.8149, 0.25], ["As", "4c", 0, 0.6613, 0.25]], "relaxed_in": "r²SCAN", "starting_structure": "a calculated one from the Materials Project"}, "ground_state": {"method": "r²SCAN", "program": "dft", "energy_above_hull_meV_per_atom": 0}, "notes_on_the_results": {"notes": ["By their coarse meshes of k-points, the list's energies can be several meV off.", "Spins are opposed in all of the Mn2–Mn2 pairs at 2.65 Å and in all of the Mn1–Mn2 pairs at 2.66 Å. The spins form alternating (010) layers, 1.8 to 2.1 Å apart.", "This is the lowest state found from 43 collinear starts. The list's distances and energies, per Mn, are from rougher runs with fewer k-points, on the structure relaxed from parallel spins. With the two compared states relaxed and with the full k-points, this state lies 54 meV per Mn below the state that parallel spins led to. Some spins of a parallel start turned over by themselves, so there is no relaxed parallel state to compare with. The list leaves out further states, from −4.5 up."]}}